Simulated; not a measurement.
{"formula": "BaZr2S4", "space_group": "Cmcm", "property": "band gap", "method": {"name": "HSE06, without phonons or spin–orbit coupling", "program": "dft", "known_error": "In our tests HSE06 closed several narrow gaps, of up to 0.3 eV, and an optical one of 0.75 eV. A zero can also be false where the real crystal has a lower symmetry."}, "notes": ["The calculation keeps the crystal's symmetry, so it could miss a gap that needs orbitals or charges to order, or atoms to pair."], "values": {"band_gap_eV": 0.0}, "structure": {"cell": {"a": 3.92, "b": 12.433, "c": 13.018}, "sites": [["Ba", "4c", 0, 0.1167, 0.25], ["Zr", "8f", 0, 0.3782, 0.0594], ["S", "4a", 0, 0, 0], ["S", "4c", 0, 0.4241, 0.25], ["S", "8f", 0, 0.2621, 0.6056]], "relaxed_in": "r²SCAN", "starting_structure": "a calculated one from the Alexandria database"}, "ground_state": {"method": "r²SCAN", "program": "dft", "energy_above_hull_meV_per_atom": 67, "band_gap_eV": 0.0, "magnetic_order": "none"}, "run_times": {"this_property": ["HSE06 single point with band energies (14 atoms, 54 k-points, bands at 8 k-points): 22 s on 16 vCPUs (AMD EPYC)."]}}